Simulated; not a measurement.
{"subject": "Diffusion of one Cu adatom on Al(111)", "series": ["Adatoms on Al(111), in which the adatom changes", "Cu adatoms on metals' close-packed faces, in which the substrate's metal changes"], "substrate": "The cell has Al₆₄ and one adatom, in 11.28 × 11.28 Å at 60°, and is 22.4 Å high. It was cut from the fcc crystal (a = 3.990 Å in r²SCAN+rVV10), with close-packed rows along x, and its lowest 32 atoms are held. The clean slab was relaxed in each semilocal method, also from one random shake, which found nothing lower by over 0.02 eV. No other reconstruction was tried, whatever the real face does.", "method": {"r²SCAN+rVV10": "Plane-wave PAW in the DFT code, with a cutoff of 450 eV (the middle of a smooth one), 3 × 3 k-points centred on Γ, Gaussian smearing of 0.15 eV extrapolated to zero, and a dipole correction. Sites and saddles were run without spin, unless a test of each found a lower magnetic state. Each site and saddle is converged to 0.03 eV/Å on DFT's own forces, and each saddle's DFT curvature along its path is negative or nearly zero, unless a doubt says otherwise. Forces had an SCF tolerance of 1e-6 eV an atom, which is looser than the default. Each energy had the default, and the program's search for lower electronic states.", "PBEsol": "Converged in the same way at its own lattice constant (+0.6%), with a cutoff of 420 eV. Its points began at r²SCAN+rVV10's, and it had no search of its own for other sites or paths.", "RPBE": "Converged in the same way at its own lattice constant (+1.9%), with a cutoff of 420 eV. Its points began at r²SCAN+rVV10's, and it had no search of its own for other sites or paths.", "search": "The learned potential PET-MAD-S v1.6.0 and then PET-OMAD-S v1.0.0, corrected to this case's 26 r²SCAN+rVV10 points, proposed the structures. From 6 unlike places it found 3 sites and traced 3 paths between sites, and 6 exchanges with one surface atom, of which DFT followed the lowest if it came within about 0.6 eV of the hops. Every energy here is DFT's, but which sites a saddle joins, and the stability of each point in other directions, rest on that corrected potential.", "left_out": "The energies have no zero-point or thermal part, and no spin–orbit coupling. The cell is neutral, and the surface has no defects but those named."}, "known_errors": ["Against 87 measured barriers on flat faces, mostly of metals, r²SCAN+rVV10's median error is 26% (0.08 eV), more often too high than too low, which misses our mark of 20%. Between cases that share an adatom or a substrate and differ by over 0.1 eV, it has the right order in 169 of 186 pairs, with a mean error of 47% of the mean difference. The measurements have errors too, and those of different laboratories sometimes differ severalfold. On the 67 that all three have, the median errors are 25% in r²SCAN+rVV10, 26% in PBEsol and 19% in RPBE.", "Against 26 measured adsorption energies of metal atoms, nearly all on metals, r²SCAN+rVV10's median error is 26% (0.53 eV; always guessing the measured median gives 15%), and it binds too strongly in 21. That misses our mark of 10%.", "A harder search from other starts, begun on another potential, was made for 24 random cases of this sort. It changed none of 31 barriers by over 0.03 eV, and 2 more had a value in only one of the searches. Rearranged structures are only met by chance, and it met one over 0.1 eV below the usual search's lowest in 1 of those cases. In one its lowest site was 1.6 eV (20%) higher.", "In 15 random cases on flat metals, two more layers with a finer k-mesh and more vacuum changed barriers by a mean of 0.01 eV (2% of their mean size) and at most 0.03 eV, and adsorption energies by a mean of 0.04 eV (1% or less of their mean size) and at most 0.14 eV. In 1 case the larger cell gave no barrier. In one more the two cells' lowest sites were unlike structures, 2.8 eV apart.", "In 11 random cases on flat metals, a wider cell changed barriers by a mean of 0.01 eV (3% of their mean size) and at most 0.07 eV, and adsorption energies by a mean of 0.04 eV (1% of their mean size) and at most 0.11 eV. In one more the two cells' lowest sites were unlike structures, 1.1 eV apart."], "meanings": "An adsorption energy is from the clean slab and the free atom, and is negative where the atom binds. A barrier for hopping is the highest saddle on the lowest route that was found from the adatom's lowest site to a copy of it, less that site's energy. A structure counts as rearranged, and not as a site, if an atom of the slab has left its place, or if the adatom lies over 2 Å below where it would touch the slab from above (by covalent radii). In an exchange the adatom takes a surface atom's place, and that atom becomes the adatom. Its barrier also counts from the lowest site.", "energies_eV": {"barrier for hopping, in the easiest direction": {"r²SCAN+rVV10": 0.037, "PBEsol": 0.025, "RPBE": 0.043}, "barrier for exchange with a surface atom": {"r²SCAN+rVV10": 0.555, "PBEsol": 0.469, "RPBE": 0.468}, "adsorption energy": {"r²SCAN+rVV10": -3.078, "PBEsol": -3.156, "RPBE": -2.446}}, "agreement_between_methods": ["The barrier for hopping spans 0.018 eV among these 3 methods, or 51% of their mean size.", "The adsorption energy spans 0.710 eV among these 3 methods, or 25% of their mean size.", "Of the easiest hop and exchange, the easiest hop is lower in r²SCAN+rVV10, PBEsol and RPBE.", "They agree on the sign of each energy that more than one of them gives."], "rates_per_second": {"about": "At 25, 100, 250 and 400 °C, for crossing one copy of that saddle from the site that its barrier counts from, by transition-state theory with no tunnelling or recrossing. Every method takes r²SCAN+rVV10's prefactors, which treat the adatom alone, on a held slab, as a quantum harmonic oscillator. The prefactors haven't been checked against measurements, and an error of 0.1 eV in a barrier changes a rate 49-fold at 25 °C and 5.6-fold at 400 °C.", "hopping, in the easiest direction": {"prefactor": "2.5e12, 2.5e12, 2.5e12, 2.5e12 (from vibrations of 3.3, 3.3 and 5.0 THz at the site, and 4.4 and 5.0 THz across the saddle)", "note": "The barrier is under 3 kT from 25 °C in r²SCAN+rVV10, PBEsol and RPBE. The motion is then no longer by separate hops, and the rate is only a scale.", "r²SCAN+rVV10": "6.0e11, 8.1e11, 1.1e12, 1.3e12", "PBEsol": "9.6e11, 1.2e12, 1.5e12, 1.7e12", "RPBE": "4.8e11, 6.7e11, 9.8e11, 1.2e12", "fastest_over_slowest": "2, 1.8, 1.5, 1.4"}, "exchange with a surface atom": {"prefactor": "2.5e12, 2.5e12, 2.5e12, 2.5e12 (assumed to be that for hopping in the easiest direction, so these rates may be tenfold off or more)", "r²SCAN+rVV10": "1.1e3, 8.1e4, 1.1e7, 1.8e8", "PBEsol": "3.0e4, 1.2e6, 7.7e7, 7.8e8", "RPBE": "3.1e4, 1.2e6, 7.9e7, 8.0e8", "fastest_over_slowest": "30, 15, 6.9, 4.5"}}, "routes_in_r²SCAN+rVV10": {"barrier for hopping, in the easiest direction": "Routes of this height span the whole plane. On the corrected potential one of them has 4 moves, of 0.8, 0.9, 0.9 and 0.8 Å, and advances by (-1.4, 2.4) Å.", "barrier for exchange with a surface atom": "On the corrected potential the Al atom that is pushed out ends 2.2 Å from where the adatom was."}, "sites_and_saddles_in_r²SCAN+rVV10": {"lowest site": {"place": "an hcp hollow (above an atom of the second layer)", "nearest_neighbours_A": "3 Al at 2.38", "height_over_the_clean_slab's_outermost_atom_A": 1.67, "most_displaced_atom_of_the_slab": "Al, by 0.10 Å", "adatom's_Hirshfeld_moment_muB": 0.0, "change_in_the_work_function_eV": -0.04, "atoms_around_the_adatom_A": "Cu 0.00 0.00 0.00; Al 1.49 0.86 -1.64; Al -1.49 0.86 -1.64; Al 0.00 -1.72 -1.64; Al 0.00 3.27 -1.64; Al 2.83 -1.64 -1.64; Al -2.83 -1.64 -1.64; Al 0.00 0.00 -3.93"}, "saddle of the hop": {"energy_over_the_lowest_site_eV": 0.037, "place": "0.3 Å from a bridge", "nearest_neighbours_A": "2 Al at 2.33, 1 Al at 2.55", "height_over_the_clean_slab's_outermost_atom_A": 1.6, "most_displaced_atom_of_the_slab": "Al, by 0.21 Å", "adatom's_Hirshfeld_moment_muB": 0.0, "change_in_the_work_function_eV": -0.03, "adatom's_rough_share_of_the_motion_along_the_path": 0.76, "atoms_around_the_adatom_A": "Cu 0.00 0.00 0.00; Al 0.56 1.54 -1.65; Al -1.05 -1.25 -1.65; Al 1.82 -1.05 -1.44; Al -2.24 1.29 -1.46; Al 3.33 1.38 -1.60; Al 0.48 -3.58 -1.60; Al -0.93 0.54 -3.87"}, "saddle of the exchange": {"energy_over_the_lowest_site_eV": 0.555, "nearest_neighbours_A": "1 Al at 2.26, 1 Al at 2.29, 1 Al at 2.42", "height_over_the_clean_slab's_outermost_atom_A": 1.3, "most_displaced_atom_of_the_slab": "Al, by 1.47 Å, with its neighbours 1 Cu at 2.26, 1 Al at 2.52 Å", "adatom's_Hirshfeld_moment_muB": 0.0, "change_in_the_work_function_eV": 0.06, "adatom's_rough_share_of_the_motion_along_the_path": 0.3, "atoms_around_the_adatom_A": "Cu 0.00 0.00 0.00; Al -0.51 -2.20 -0.12; Al 1.20 1.33 -1.42; Al -1.73 1.14 -1.24; Al 2.14 -1.29 -1.12; Al -0.33 0.25 -3.58; Al -3.09 -1.40 -1.25; Al -0.35 3.65 -1.33"}, "end of the exchange": {"nearest_neighbours_A": "1 Al at 2.40, 4 Al at 2.46, 2 Al at 2.68, 1 Al at 2.73", "height_over_the_clean_slab's_outermost_atom_A": -0.41, "most_displaced_atom_of_the_slab": "Al, by 1.74 Å, with its neighbours 1 Cu at 2.40, 2 Al at 2.64 Å", "place": "in the place of the atom that it pushed out", "adatom's_Hirshfeld_moment_muB": 0.0, "change_in_the_work_function_eV": 0.07, "atoms_around_the_adatom_A": "Cu 0.00 0.00 0.00; Al -1.29 -0.74 1.88; Al 0.95 -1.11 -1.97; Al -0.49 1.38 -1.97; Al 0.99 2.22 0.38; Al 2.42 -0.25 0.38; Al -1.83 1.91 0.44; Al 0.74 -2.54 0.44; Al -1.84 -1.06 -1.71; Al 2.35 1.36 -1.93; Al -2.07 -2.85 0.49; Al -3.50 -0.37 0.49; Al -3.32 1.31 -1.89; Al -0.52 -3.53 -1.89"}, "other site 1": {"energy_over_the_lowest_site_eV": -0.002, "place": "an fcc hollow (above no atom of the second layer)", "nearest_neighbours_A": "3 Al at 2.39", "height_over_the_clean_slab's_outermost_atom_A": 1.69, "most_displaced_atom_of_the_slab": "Al, by 0.10 Å", "adatom's_Hirshfeld_moment_muB": 0.0, "change_in_the_work_function_eV": -0.06, "atoms_around_the_adatom_A": "Cu 0.00 0.00 0.00; Al -1.49 -0.86 -1.66; Al 0.00 1.72 -1.66; Al 1.49 -0.86 -1.66; Al -2.82 1.63 -1.67; Al 0.00 -3.26 -1.67; Al 2.82 1.63 -1.67"}, "other site 2": {"energy_over_the_lowest_site_eV": 0.031, "place": "a bridge", "nearest_neighbours_A": "2 Al at 2.31, 1 Al at 2.64, 1 Al at 2.71", "height_over_the_clean_slab's_outermost_atom_A": 1.55, "most_displaced_atom_of_the_slab": "Al, by 0.25 Å", "adatom's_Bader_charge_e": -1.23, "adatom's_Hirshfeld_moment_muB": 0.0, "change_in_the_work_function_eV": -0.01, "atoms_around_the_adatom_A": "Cu 0.00 0.00 0.00; Al 0.79 -1.46 -1.62; Al -0.87 1.41 -1.62; Al 1.95 1.13 -1.37; Al -2.03 -1.17 -1.36; Al 0.66 0.38 -3.81; Al 3.55 -1.28 -1.55; Al 0.67 3.71 -1.55; Al -0.75 -3.75 -1.55; Al -3.62 1.22 -1.55"}}, "clean_surface": {"work_function_eV": {"r²SCAN+rVV10": 4.14, "PBEsol": 4.09, "RPBE": 3.94}}, "free_atom": {"moment_muB": {"r²SCAN+rVV10": 1.0, "PBEsol": 1.0, "RPBE": 1.0}}, "run_times": ["r²SCAN+rVV10 relaxation of a bulk metal in the DFT code (1 atoms): 7 s on 8 vCPUs (AMD EPYC).", "r²SCAN+rVV10 relaxation of a clean slab (64 atoms): 74 s on 16 vCPUs (AMD EPYC).", "search for sites and paths on the learned potential PET-MAD-S v1.6.0 (65 atoms): 411 s on 8 vCPUs (AMD EPYC).", "r²SCAN+rVV10 single points that steer the search in the DFT code, 4 runs (65 atoms): 17 to 115 s each on 16 vCPUs (AMD EPYC, AMD EPYC 9R45, Intel Xeon).", "search for sites and paths on the learned potential PET-OMAD-S v1.0.0, corrected to the DFT points so far, 5 runs (65 atoms): 175 to 350 s each on 8 vCPUs (AMD EPYC, Intel Xeon).", "r²SCAN+rVV10 points that settle a minimum, and its search for lower states, in the DFT code, 4 runs (65 atoms): 113 to 232 s each on 16 vCPUs (AMD EPYC, Intel Xeon, Intel Xeon 6975P-C).", "r²SCAN+rVV10 points that settle a saddle, and its search for lower states, in the DFT code, 4 runs (65 atoms): 117 to 694 s each on 16 vCPUs (AMD EPYC, AMD EPYC 9755, Intel Xeon).", "r²SCAN+rVV10 single point of a clean slab, with the search for lower states, in the DFT code (64 atoms): 85 s on 16 vCPUs (AMD EPYC).", "r²SCAN+rVV10 states of a free atom in the DFT code (1 atoms): 31 s on 8 vCPUs (AMD EPYC).", "r²SCAN+rVV10 single points for the adatom's vibrations in the DFT code, 2 runs (65 atoms): 139 to 194 s each on 16 vCPUs (Intel Xeon).", "PBEsol relaxation of a bulk metal in the DFT code (1 atoms): 5 s on 8 vCPUs (AMD EPYC).", "PBEsol relaxation of a clean slab, 2 runs (64 atoms): 7 to 40 s each on 16 vCPUs (AMD EPYC).", "PBEsol single point of a clean slab, with the search for lower states, in the DFT code (64 atoms): 60 s on 16 vCPUs (AMD EPYC).", "PBEsol states of a free atom in the DFT code (1 atoms): 11 s on 8 vCPUs (AMD EPYC).", "PBEsol points that settle a minimum, and its search for lower states, in the DFT code, 3 runs (65 atoms): 65 to 164 s each on 16 vCPUs (AMD EPYC, AMD EPYC 9755, Intel Xeon).", "PBEsol points that settle a saddle, and its search for lower states, in the DFT code, 3 runs (65 atoms): 76 to 204 s each on 16 vCPUs (AMD EPYC, Intel Xeon, Intel Xeon 6975P-C).", "RPBE relaxation of a bulk metal in the DFT code (1 atoms): 6 s on 8 vCPUs (AMD EPYC).", "RPBE relaxation of a clean slab, 2 runs (64 atoms): 7 to 44 s each on 16 vCPUs (AMD EPYC).", "RPBE single point of a clean slab, with the search for lower states, in the DFT code (64 atoms): 57 s on 16 vCPUs (AMD EPYC).", "RPBE states of a free atom in the DFT code (1 atoms): 11 s on 8 vCPUs (AMD EPYC).", "RPBE points that settle a minimum, and its search for lower states, in the DFT code, 3 runs (65 atoms): 78 to 118 s each on 16 vCPUs (AMD EPYC 9755, Intel Xeon).", "RPBE points that settle a saddle, and its search for lower states, in the DFT code, 3 runs (65 atoms): 98 to 117 s each on 16 vCPUs (Intel Xeon, Intel Xeon 6975P-C)."]}